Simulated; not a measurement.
{"material": "rutile TiO₂ with 2 Ca for Ti and 2 O vacancies in 8 formula units, in the lowest arrangement found, stress-free", "wanted": "its permittivity, soft modes and gap, as a capacitor's dielectric", "series": ["rutile TiO₂ with 2 M for Ti and 2 O vacancies in 8 formula units, in the lowest arrangement found, stress-free: M changes", "rutile TiO₂ with n times 1 Ca for Ti and 1 O vacancy, in the lowest arrangement found, stress-free: the share changes"], "method": "Plane-wave PAW DFT in VASP 6.6.1 (a patched build, r10 and r13), at 0 K and without spin, in a neutral periodic cell, Ti₆Ca₂O₁₄. It has a cutoff of 600 eV, mostly the GW potentials, a correction for Pulay stress, and 16 k-points, moved a quarter of a step off Γ. The learned potential PET-MAD relaxed all 96 distinct arrangements of the added and missing atoms. It then searched for distortions from 222 shaken starts, and PBEsol relaxed its lowest 5 minima and went on from the lowest. The arrangements had two searches, of which the second and longer favoured symmetric ones, and replaced the first only if PBEsol put it 3 meV per formula unit lower. As the cell repeats, its added Ca atoms form endless sheets of sites under 4.7 Å apart. Each functional relaxed the atoms and the lattice itself, and went on downhill wherever a vibration at Γ was unstable, alone or with a strain, whose stiffness was taken from the learned potential. So only distortions with this cell's period were tried. PBEsol had put another form of the rutile cell, with 5.4% less volume, within 20 meV per formula unit of its own, so r²SCAN+rVV10 and the LDA then relaxed it too. That gave no minimum of this phase over 0.5 meV per formula unit below the one that each functional already had, which may be such a form itself. Force constants are by central differences: along all 63 directions in PBEsol, and along the soft and polar ones (22 in r²SCAN+rVV10 and 12 in the LDA) in the others, with PBEsol's between the rest. Optical permittivities and Born charges are by perturbation theory, which VASP doesn't have for meta-GGAs. So each permittivity that is labelled r²SCAN+rVV10 has that functional's structure and forces, but PBEsol's optical part and Born charges on that structure. For fields of 1 MV/cm, the atoms are relaxed at fixed strain under the field's forces on their zero-field Born charges, with the symmetry that the field leaves. Gaps are on a finer mesh through Γ. A hybrid's is for the r²SCAN+rVV10 structure, as PBEsol's gap there plus the hybrid's change from it on a coarse mesh. The dielectric-dependent hybrid is PBE0 with its share of exact exchange set to 1 over PBEsol's mean optical permittivity there.", "definitions": "Permittivities are relative and at fixed strain, for one domain with classical ions at 0 K, and have no part from moving walls, hopping defects or carriers. a, b and c are the conventional axes of the ideal rutile structure, as this cell deforms them. Where it shears them, values along a, b and c are along the three perpendicular directions that lie nearest to them. A mean is a third of the trace. A numerical range is for every force constant being 0.1 eV/Å² stiffer or softer, and a permittivity is given as over a value where a direction that carries a dipole is too flat to resolve. The permittivity between two fields is the change in electric displacement over the change in field, each applied to the relaxed cell. An axis's soft mode is the lowest transverse vibration that gives at least a tenth of the ions' permittivity along it, or else the one that gives most. Where several give about a tenth, a slight change in the forces can change which that is. A negative frequency is an imaginary one. A polar distortion is one that allows a polarisation which the ions on their ideal sites wouldn't, and may be only a dopant's off-centring. Shifts are from the nearest ideal sites, less the anions' mean shift. Their polarisation has no part from the electrons, and includes that of the atoms that move around a dopant or vacancy, which isn't ferroelectricity. Space groups hold within 0.012 Å, and coordinations are Hoppe's effective ones. A cell's framework is the bonds of the cations on Ti's sites, up to 1.3 times each one's mean length. The cell counts as its phase while it keeps most of the ideal framework's bonds, gains few others, and keeps roughly its shape, so it may be tilted, distorted, or rebuilt around a dopant.", "known_errors": ["Against measurements, where the first method is judged by marks that were set beforehand. In these checks alone, a cell with any polar distortion counts as having a 1/ε of 0, since none of the measured crystals is ferroelectric.", "1/ε of rutile, anatase, SnO₂ and GeO₂ at room temperature, in r²SCAN+rVV10, PBEsol and the LDA: 7 values are off by a mean 27%, 31% and 21%, or with signs −23%, −31% and −19% (mark 20%). That misses.", "1/ε of rutile, titanates and BaZrO₃ under 50 K, in r²SCAN+rVV10, PBEsol and the LDA: 6 values are off by a mean 32%, 49% and 31%, or with signs −27%, −49% and −2.7% (mark 20%). That misses.", "1/ε between undoped oxides or their axes, in r²SCAN+rVV10, PBEsol and the LDA: 20 changes are off by 23%, 24% and 26% of their mean size (mark 50%); the sign is right in 20, 20 and 20 of 20 (mark 80%). That passes. Scored again afterwards, with each polar cell's own permittivity: 20 changes are off by 24%, 26% and 26% of their mean size; the sign is right in 20, 19 and 20 of 20.", "1/ε with doping or alloying, in rutile, perovskites and MgO, where Al in rutile has only a sign, in r²SCAN+rVV10, PBEsol and the LDA: 7 changes are off by 132%, 122% and 136% of their mean size (mark 50%); the sign is right in 8, 5 and 7 of 10 (mark 80%). That misses. Scored again afterwards, with each polar cell's own permittivity: 7 changes are off by 62%, 72% and 63% of their mean size; the sign is right in 8, 6 and 7 of 10.", "SrTiO₃'s permittivity between ±1 MV/cm at room temperature, from a fit that is probably extrapolated, and which of two directions in rutile a field lowers more, in r²SCAN+rVV10, PBEsol and the LDA: 1 value is off by 39%, 54% and 17%, or with signs 39%, 54% and 17% (mark 30%); the sign is right in 1, 1 and 1 of 1 (mark 100%). That misses.", "Undoped oxides' soft modes at room temperature, in r²SCAN+rVV10, PBEsol and the LDA: 11 values are off by a mean 17%, 27% and 15%, or with signs −14%, −27% and −9% (mark 15%). That misses.", "Undoped oxides' lattice constants at room temperature, in r²SCAN+rVV10, PBEsol and the LDA: 12 values are off by a mean 0.2%, 0.3% and 1.2%, or with signs −0.2%, −0.3% and −1.2% (mark 0.5%). That passes.", "Undoped oxides' optical permittivity, which for the first method is PBEsol's on its structure, in r²SCAN+rVV10, PBEsol and the LDA: 7 values are off by a mean 15%, 16% and 15%, or with signs 15%, 16% and 15% (mark 10%). That misses.", "Undoped oxides' gaps, mostly optical ones, in HSE06, the dielectric-dependent hybrid, r²SCAN+rVV10, PBEsol and the LDA: 18 values are off by a mean 8%, 6%, 29%, 42% and 40%, or with signs −2.6%, 3.0%, −29%, −42% and −40% (mark 10%); 11 changes are off by 38%, 20%, 38%, 48% and 43% of their mean size (mark 50%); the sign is right in 10, 11, 10, 9 and 10 of 11 (mark 80%). That passes.", "Undoped rutile TiO₂ is much too soft here. Its permittivity in r²SCAN+rVV10 is about 270 along a and 440 along c, against a measured 90 and 167 at room temperature, and 115 and 251 at 4 K (Samara and Peercy). So it probably turns polar too readily with strain or dopants. In PBEsol even the stress-free crystal distorts, by its vibration at (½, ½, ¼), which the real one doesn't.", "A ferroelectric cell's permittivity is that of one frozen domain. So a dopant or strain that makes it more polar can lower it here, and yet raise it at room temperature, by bringing the Curie point nearer. No such permittivity has a check against measurements.", "A finer k-mesh moved a soft mode's force constant by up to 0.1 eV/Å² in rutile, anatase and SrTiO₃, which is about 3% of a permittivity of 100, and 30% of one of 1,000. Equivalent axes can differ by as much. Four cases were repeated whole on finer meshes, which moved their gaps by under 1%.", "In the first 63 repeats in Quantum ESPRESSO, with other potentials, PBEsol's 1/ε differed by a median 3%. Soft crystals differed more: KTaO₃'s permittivity was about 330 here and 2,500 there, and BaO's 109 and 75.", "A doped cell is one arrangement, and not an average over them. So the arrangement, and the cell's shape, can decide the sign of a change, and of a trend with the share.", "The learned potential slightly favours polar forms. Of the first 135 cells that were searched again from another seed, two ended lower, by 1 and 4 meV per formula unit. "], "doubts": ["Some of these results are doubtful; see the notes after them."], "static_permittivity_along_a_b_c": {"r²SCAN+rVV10": [19.9, 19.9, 30.5], "PBEsol": [20.2, 20.2, 30.0], "LDA": [19.2, 19.2, 26.0]}, "mean_static_permittivity": {"r²SCAN+rVV10": 23.4, "PBEsol": 23.5, "LDA": 21.5}, "principal_static_permittivities": {"r²SCAN+rVV10": [10.6, 29.1, 30.5], "PBEsol": [10.7, 29.7, 30.0], "LDA": [10.2, 26.0, 28.3]}, "optical_permittivity_along_a_b_c": {"PBEsol on the r²SCAN+rVV10 structure": [4.88, 4.88, 5.36], "PBEsol": [4.85, 4.85, 5.32], "LDA": [4.95, 4.95, 5.43]}, "along c (the most polarisable axis in PBEsol)": {"static_permittivity's_numerical_range": {"r²SCAN+rVV10": [30.0, 31.1], "PBEsol": [29.4, 30.5], "LDA": [25.7, 26.3]}, "permittivity_between_fields_of_±1_MV_per_cm": {"r²SCAN+rVV10": 30.5, "PBEsol": 29.9, "LDA": 26.0}, "polarisation_gained_in_each_field_uC_per_cm2": {"r²SCAN+rVV10": [2.61, 2.61], "PBEsol": [2.56, 2.56], "LDA": [2.21, 2.21]}, "energy_stored_in_each_field_J_per_cm3": {"r²SCAN+rVV10": [1.3, 1.3], "PBEsol": [1.28, 1.28], "LDA": [1.11, 1.11]}}, "soft_mode_along_a_b_c_per_cm": {"r²SCAN+rVV10": [264, 264, 130], "PBEsol": [254, 254, 133], "LDA": [257, 257, 147]}, "its_share_of_the_ions'_permittivity": {"r²SCAN+rVV10": [0.11, 0.11, 0.36], "PBEsol": [0.24, 0.24, 0.4], "LDA": [0.21, 0.21, 0.28]}, "the_cell's_lowest_and_highest_optical_vibration_per_cm": {"PBEsol": [19, 853]}, "gap_eV": {"r²SCAN+rVV10": 2.97, "PBEsol": 2.55, "LDA": 2.54, "HSE06": 4.24, "dielectric-dependent hybrid": 4.49}, "dielectric-dependent_hybrid's_share_of_exact_exchange": 0.198, "space_group": {"r²SCAN+rVV10": "Ima2, whose arrangement is itself polar", "PBEsol": "Amm2, whose arrangement is itself polar", "LDA": "Amm2, whose arrangement is itself polar"}, "a_b_c_A": {"r²SCAN+rVV10": [4.739, 4.739, 3.204], "PBEsol": [4.77, 4.77, 3.207], "LDA": [4.709, 4.709, 3.18]}, "angles_deg": {"r²SCAN+rVV10": [90.0, 90.0, 99.9], "PBEsol": [90.0, 90.0, 100.2], "LDA": [90.0, 90.0, 99.6]}, "volume_per_formula_unit_A3": {"r²SCAN+rVV10": 35.44, "PBEsol": 35.9, "LDA": 34.76}, "mean_polar_shift_of_Ti_along_a_b_c_A": {"r²SCAN+rVV10": [0.004, -0.004, 0.0], "PBEsol": [0.002, -0.002, 0.0], "LDA": [0.006, -0.006, 0.0]}, "polarisation_of_the_ions'_shifts_by_formal_charges_uC_per_cm2": {"r²SCAN+rVV10": 7.9, "PBEsol": 6.5, "LDA": 7.5}, "saddles_that_it_left": {"r²SCAN+rVV10": ["Amm2, with a vibration of 33i per cm, for a gain of 2.09 meV per formula unit"]}, "what_explains_them_in_r²SCAN+rVV10": {"by_element": {"Ti": {"mean_bond_A": 1.884, "shortest_bond_A": 1.783, "coordination": 4.7, "largest_shift_A": 0.51, "mean_PBEsol_born_charge_along_a_b_c_e": [4.9, 4.9, 5.76]}, "Ca": {"mean_bond_A": 2.363, "shortest_bond_A": 2.3, "coordination": 6.1, "largest_shift_A": 0.38, "mean_PBEsol_born_charge_along_a_b_c_e": [2.55, 2.55, 2.45]}, "O": {"largest_shift_A": 0.5, "mean_PBEsol_born_charge_along_a_b_c_e": [-2.47, -2.47, -2.82]}}, "framework's_bonds": {"ideal": 42, "lost": 0, "new": 2}, "cations_on_the_sites_beside_each_anion_vacancy": ["Ti Ti Ti", "Ti Ti Ti"], "valence_edge": {"over_the_mean_potential_at_the_oxygen_cores_eV": 122.53, "elements'_shares": {"O": 0.98}}, "conduction_edge": {"over_the_mean_potential_at_the_oxygen_cores_eV": 125.5, "elements'_shares": {"Ti": 0.91, "O": 0.08}}}, "changes": {"from": "rutile TiO₂, stress-free", "1000 over the mean static permittivity": {"r²SCAN+rVV10": 39.6, "PBEsol": 40.5, "LDA": 42.5, "methods_agree_on_the_sign": "yes"}, "the permittivity between fields of ±1 MV/cm along the most polarisable axis": {"r²SCAN+rVV10": -273.5, "PBEsol": -385.1, "LDA": -246.0, "methods_agree_on_the_sign": "yes"}, "the gap, in eV": {"r²SCAN+rVV10": 0.76, "PBEsol": 0.68, "LDA": 0.7, "HSE06": 0.84, "dielectric-dependent hybrid": 1.49, "methods_agree_on_the_sign": "yes"}}, "r²SCAN+rVV10_structure": {"cell_A": [[4.311, 4.311, 0.0], [5.132, -5.132, 0.0], [-4.722, 0.411, -6.407]], "fractional_positions": {"Ti": "0.3750 0.8004 0.7500; 0.8750 0.3004 0.7500; 0.2479 0.2681 0.4715; 0.0264 0.0466 0.0285; 0.7236 0.7681 0.4715; 0.5021 0.5466 0.0285", "Ca": "0.0905 0.6640 0.2500; 0.6595 0.1640 0.2500", "O": "0.3750 0.5547 0.7500; 0.0351 0.7304 0.5483; 0.4575 0.7779 0.5375; 0.0920 0.3205 0.2500; 0.1616 0.9848 0.2500; 0.1700 0.4905 0.9625; 0.8750 0.0547 0.7500; 0.5800 0.2779 0.5375; 0.0131 0.2304 0.5483; 0.5884 0.4848 0.2500; 0.2925 0.9905 0.9625; 0.7149 0.9321 0.9517; 0.6580 0.8205 0.2500; 0.7369 0.4321 0.9517"}}, "notes_on_the_results": {"doubts": ["From some starts the learned potential relaxed the rutile cell into another structure, which it put about 171 meV per formula unit lower, so that cell is probably only metastable.", "The rutile cell is partly rebuilt, since its framework has 2 bonds that the ideal phase lacks.", "In PBEsol and the LDA a vibration is so flat that the space group, and the directions of any tilts or polarisation, aren't settled."]}, "run_times": ["a search with the learned potential PET-MAD, 4 runs (22 atoms): 254 to 399 s each on 16 vCPUs (AMD EPYC, Intel Xeon).", "a search with the learned potential PET-MAD, 4 runs (22 atoms): 181 to 383 s each on 32 vCPUs (AMD EPYC, Intel Xeon).", "PBEsol relaxation in VASP, 23 runs (22 atoms): 58 to 580 s each on 16 vCPUs (AMD EPYC, Intel Xeon).", "PBEsol forces on displaced atoms in VASP, 11 runs (22 atoms): 711 to 1,974 s each on 16 vCPUs (AMD EPYC, Intel Xeon).", "r²SCAN+rVV10 relaxation in VASP, 15 runs (22 atoms): 324 to 1,713 s each on 16 vCPUs (AMD EPYC, Intel Xeon).", "PBEsol permittivity and Born charges by perturbation theory in VASP, 5 runs (22 atoms): 508 to 1,418 s each on 16 vCPUs (AMD EPYC, Intel Xeon).", "r²SCAN+rVV10 forces on displaced atoms in VASP, 16 runs (22 atoms): 758 to 1,728 s each on 16 vCPUs (AMD EPYC, Intel Xeon).", "LDA relaxation in VASP, 10 runs (22 atoms): 68 to 634 s each on 16 vCPUs (AMD EPYC, Intel Xeon).", "LDA forces on displaced atoms in VASP, 7 runs (22 atoms): 73 to 930 s each on 16 vCPUs (AMD EPYC, Intel Xeon).", "r²SCAN+rVV10 relaxation under constant forces in VASP (22 atoms): 1,500 s on 16 vCPUs (AMD EPYC).", "r²SCAN+rVV10 levels on a fine mesh in VASP (22 atoms): 659 s on 16 vCPUs (AMD EPYC).", "PBEsol relaxation under constant forces in VASP (22 atoms): 165 s on 16 vCPUs (Intel Xeon).", "PBEsol levels on a fine mesh in VASP, 6 runs (22 atoms): 191 to 345 s each on 16 vCPUs (AMD EPYC, Intel Xeon).", "LDA permittivity and Born charges by perturbation theory in VASP (22 atoms): 824 s on 16 vCPUs (Intel Xeon).", "LDA relaxation under constant forces in VASP (22 atoms): 269 s on 16 vCPUs (AMD EPYC).", "LDA levels on a fine mesh in VASP (22 atoms): 172 s on 16 vCPUs (Intel Xeon).", "HSE06 single point in VASP, 5 runs (22 atoms): 415 to 700 s each on 32 vCPUs (AMD EPYC, Intel Xeon).", "dielectric-dependent hybrid single point in VASP (22 atoms): 558 s on 32 vCPUs (AMD EPYC).", "a relaxation with the learned potential PET-MAD, 4 runs (22 atoms): 45 to 60 s each on 8 vCPUs (AMD EPYC, Intel Xeon)."]}